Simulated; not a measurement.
{"material": "amorphous B₀.₈Ga₀.₂O₁.₅ on GaN", "family": "amorphous insulators on GaN and silicon carbide", "design": {"channel": "GaN", "host": "B", "guest": "Ga", "share": 0.2, "nitrogen": 0}, "what": "one periodic stack of amorphous B₀.₈Ga₀.₂O₁.₅ and GaN(0001), with two interfaces", "formula": "Ga131B43H18N120O90", "method": "Quenched from the melt with the learned potential PET-MAD, and partly relaxed in r²SCAN with the channel's inner planes held. The barriers use this stack's line-up, HSE06 edges for the channel, and dielectric-dependent PBE0 edges for the vibrating glass. The channel is two mirrored halves, whose backs are capped with hydrogen and face each other across a gap.", "check_against_measurements": {"summary": "Barriers for holes were compared with 18 photoemission values from three groups, mostly of simple oxides on GaN. A change of insulator within one group's values was 0.63 eV off, against 1.03 eV for predicting no change, but among the metal oxides alone it was hardly better than predicting no change. Barriers for electrons failed the same check (1.6 eV off, no better than no change), and oxynitrides, the interface's own dipole and the other properties are unchecked.", "properties": {"barrier for holes": {"bar": "missed, with an error in a change of 0.63 eV, where 0.5 was allowed and predicting no change gives 1.03", "least_change_taken_as_resolved": "0.65 eV"}}, "failed": {"barrier for electrons": "an error in a change of 1.63 eV, against a bar of 0.50 and 1.60 for predicting no change"}}, "known_limit": "Against 12 measured cases on GaN and SiC, ten of this method's conduction edges were within about 0.8 eV, as often high as low. MgO's was about 3 eV too low, and that of an oxide of Al and Ti 1.5 eV too high. So a change in the barrier for electrons between insulators was no better than predicting none.", "caveats": ["By our own rule, a cell is partly crystallised if its cations' strongest Bragg peak is over half a perfect crystal's. Glassy ones have 0.15 to 0.4 of it, and some lie between.", "The hybrid's gaps of these glasses can miss those of real films by about 2 eV either way. Silica's is 9.9 eV against a measured 8.9 (Afanas'ev and Stesmans, 2000), and MgO's barriers on GaN are 2.3 eV for holes and 0.1 for electrons, against a measured 1.2 and 2.8 (Supardan and colleagues, 2019)."], "quench_ps": 13.8, "partly_crystallised": false, "strongest_bragg_peak_of_the_cations": 0.205, "barriers_ev": {"electrons": 3.957, "holes": 1.407}, "r2scan_gap_at_one_k_point_ev": 1.248, "largest_force_left_ev_angstrom": 0.079, "structure_from_learned_potential": {"lattice_angstrom": [[9.567, 5.524, 0.0], [-9.567, 5.524, 0.0], [0.0, 0.0, 47.524]], "sites_fractional": [["Ga", 0.9963, 0.4985, 0.5878], ["Ga", 0.1699, 0.8317, 0.587], ["Ga", 0.9969, 0.9999, 0.5916], ["Ga", 0.164, 0.3342, 0.5895], ["Ga", 0.3303, 0.6673, 0.5878], ["Ga", 0.3348, 0.1674, 0.5914], ["Ga", 0.4979, 0.4932, 0.5913], ["Ga", 0.6685, 0.8373, 0.5902], ["Ga", 0.5049, 0.002, 0.591], ["Ga", 0.6691, 0.3414, 0.5917], ["Ga", 0.8422, 0.6676, 0.5904], ["Ga", 0.8384, 0.1677, 0.5906], ["N", 0.1645, 0.6643, 0.575], ["N", 0.3353, 0.0018, 0.5774], ["N", 0.1657, 0.1669, 0.5783], ["N", 0.3341, 0.5011, 0.5771], ["N", 0.4979, 0.8329, 0.5764], ["N", 0.4993, 0.3313, 0.5766], ["N", 0.668, 0.6651, 0.58], ["N", 0.8337, 0.0011, 0.5761], ["N", 0.6715, 0.1728, 0.5786], ["N", 0.8329, 0.5012, 0.5754], ["N", 0.0047, 0.8385, 0.5764], ["N", 0.0012, 0.3348, 0.5754], ["Ga", 0.1661, 0.6659, 0.5345], ["Ga", 0.3343, 0.0012, 0.5359], ["Ga", 0.1662, 0.1661, 0.5364], ["Ga", 0.3334, 0.4997, 0.5357], ["Ga", 0.5001, 0.834, 0.5355], ["Ga", 0.5001, 0.3329, 0.5359], ["Ga", 0.6668, 0.6663, 0.5367], ["Ga", 0.8339, 0.0007, 0.5357], ["Ga", 0.668, 0.1684, 0.5367], ["Ga", 0.8326, 0.4998, 0.5351], ["Ga", 0.0002, 0.8345, 0.5355], ["Ga", 1.0, 0.3331, 0.5351], ["N", 0.0, 0.5, 0.5223], ["N", 0.1667, 0.8333, 0.5223], ["N", 0.0, 0.0, 0.5223], ["N", 0.1667, 0.3333, 0.5223], ["N", 0.3333, 0.6667, 0.5223], ["N", 0.3333, 0.1667, 0.5223], ["N", 0.5, 0.5, 0.5223], ["N", 0.6667, 0.8333, 0.5223], ["N", 0.5, 0.0, 0.5223], ["N", 0.6667, 0.3333, 0.5223], ["N", 0.8333, 0.6667, 0.5223], ["N", 0.8333, 0.1667, 0.5223], ["Ga", 0.0, 0.5, 0.4811], ["Ga", 0.1667, 0.8333, 0.4811], ["Ga", 0.0, 0.0, 0.4811], ["Ga", 0.1667, 0.3333, 0.4811], ["Ga", 0.3333, 0.6667, 0.4811], ["Ga", 0.3333, 0.1667, 0.4811], ["Ga", 0.5, 0.5, 0.4811], ["Ga", 0.6667, 0.8333, 0.4811], ["Ga", 0.5, 0.0, 0.4811], ["Ga", 0.6667, 0.3333, 0.4811], ["Ga", 0.8333, 0.6667, 0.4811], ["Ga", 0.8333, 0.1667, 0.4811], ["N", 0.1667, 0.6667, 0.4676], ["N", 0.3333, 1.0, 0.4676], ["N", 0.1667, 0.1667, 0.4676], ["N", 0.3333, 0.5, 0.4676], ["N", 0.5, 0.8333, 0.4676], ["N", 0.5, 0.3333, 0.4676], ["N", 0.6667, 0.6667, 0.4676], ["N", 0.8333, 1.0, 0.4676], ["N", 0.6667, 0.1667, 0.4676], ["N", 0.8333, 0.5, 0.4676], ["N", 0.0, 0.8333, 0.4676], ["N", 1.0, 0.3333, 0.4676], ["Ga", 0.1667, 0.6667, 0.4264], ["Ga", 0.3333, 1.0, 0.4264], ["Ga", 0.1667, 0.1667, 0.4264], ["Ga", 0.3333, 0.5, 0.4264], ["Ga", 0.5, 0.8333, 0.4264], ["Ga", 0.5, 0.3333, 0.4264], ["Ga", 0.6667, 0.6667, 0.4264], ["Ga", 0.8333, 1.0, 0.4264], ["Ga", 0.6667, 0.1667, 0.4264], ["Ga", 0.8333, 0.5, 0.4264], ["Ga", 0.0, 0.8333, 0.4264], ["Ga", 1.0, 0.3333, 0.4264], ["N", 0.0, 0.5, 0.413], ["N", 0.1667, 0.8333, 0.413], ["N", 0.0, 0.0, 0.413], ["N", 0.1667, 0.3333, 0.413], ["N", 0.3333, 0.6667, 0.413], ["N", 0.3333, 0.1667, 0.413], ["N", 0.5, 0.5, 0.413], ["N", 0.6667, 0.8333, 0.413], ["N", 0.5, 0.0, 0.413], ["N", 0.6667, 0.3333, 0.413], ["N", 0.8333, 0.6667, 0.413], ["N", 0.8333, 0.1667, 0.413], ["Ga", 0.0, 0.5, 0.3718], ["Ga", 0.1667, 0.8333, 0.3718], ["Ga", 0.0, 0.0, 0.3718], ["Ga", 0.1667, 0.3333, 0.3718], ["Ga", 0.3333, 0.6667, 0.3718], ["Ga", 0.3333, 0.1667, 0.3718], ["Ga", 0.5, 0.5, 0.3718], ["Ga", 0.6667, 0.8333, 0.3718], ["Ga", 0.5, 0.0, 0.3718], ["Ga", 0.6667, 0.3333, 0.3718], ["Ga", 0.8333, 0.6667, 0.3718], ["Ga", 0.8333, 0.1667, 0.3718], ["N", 0.1667, 0.6667, 0.3583], ["N", 0.3333, 1.0, 0.3583], ["N", 0.1667, 0.1667, 0.3583], ["N", 0.3333, 0.5, 0.3583], ["N", 0.5, 0.8333, 0.3583], ["N", 0.5, 0.3333, 0.3583], ["N", 0.6667, 0.6667, 0.3583], ["N", 0.8333, 1.0, 0.3583], ["N", 0.6667, 0.1667, 0.3583], ["N", 0.8333, 0.5, 0.3583], ["N", 0.0, 0.8333, 0.3583], ["N", 1.0, 0.3333, 0.3583], ["H", 0.3333, 1.0, 0.3369], ["H", 0.1667, 0.1667, 0.3369], ["H", 0.3333, 0.5, 0.3369], ["H", 0.5, 0.8333, 0.3369], ["H", 0.6667, 0.6667, 0.3369], ["H", 0.6667, 0.1667, 0.3369], ["H", 0.8333, 0.5, 0.3369], ["H", 0.0, 0.8333, 0.3369], ["H", 1.0, 0.3333, 0.3369], ["Ga", 0.9982, 0.4937, 0.0002], ["Ga", 0.1652, 0.8228, 0.9993], ["Ga", 0.0019, 0.0041, 0.0024], ["Ga", 0.1707, 0.3378, 0.0023], ["Ga", 0.3334, 0.6695, 0.0017], ["Ga", 0.3287, 0.1634, 0.9999], ["Ga", 0.5077, 0.5046, 0.0007], ["Ga", 0.6725, 0.8385, 0.0008], ["Ga", 0.5051, 0.9991, 0.9993], ["Ga", 0.6621, 0.3344, 0.9984], ["Ga", 0.8421, 0.668, 0.9998], ["Ga", 0.8357, 0.1731, 0.0029], ["N", 0.1623, 0.66, 0.0152], ["N", 0.3328, 0.9956, 0.0109], ["N", 0.169, 0.1679, 0.0155], ["N", 0.3408, 0.5049, 0.0131], ["N", 0.5044, 0.8333, 0.014], ["N", 0.4947, 0.3312, 0.0132], ["N", 0.6748, 0.6712, 0.0132], ["N", 0.8348, 0.0044, 0.0145], ["N", 0.6665, 0.1721, 0.0135], ["N", 0.8314, 0.4979, 0.0127], ["N", 0.0052, 0.8368, 0.0127], ["N", 0.0046, 0.3341, 0.0155], ["Ga", 0.1657, 0.6654, 0.0553], ["Ga", 0.3332, 0.9992, 0.0538], ["Ga", 0.1674, 0.1671, 0.0556], ["Ga", 0.3347, 0.501, 0.0547], ["Ga", 0.5009, 0.8336, 0.0548], ["Ga", 0.4993, 0.3328, 0.0545], ["Ga", 0.6681, 0.6675, 0.0546], ["Ga", 0.8333, 0.0005, 0.0553], ["Ga", 0.6662, 0.1678, 0.0545], ["Ga", 0.8329, 0.4992, 0.0542], ["Ga", 0.0009, 0.8335, 0.0545], ["Ga", 0.0009, 0.3339, 0.0557], ["N", 0.0, 0.5, 0.0681], ["N", 0.1667, 0.8333, 0.0681], ["N", 0.0, 0.0, 0.0681], ["N", 0.1667, 0.3333, 0.0681], ["N", 0.3333, 0.6667, 0.0681], ["N", 0.3333, 0.1667, 0.0681], ["N", 0.5, 0.5, 0.0681], ["N", 0.6667, 0.8333, 0.0681], ["N", 0.5, 0.0, 0.0681], ["N", 0.6667, 0.3333, 0.0681], ["N", 0.8333, 0.6667, 0.0681], ["N", 0.8333, 0.1667, 0.0681], ["Ga", 0.0, 0.5, 0.1093], ["Ga", 0.1667, 0.8333, 0.1093], ["Ga", 0.0, 0.0, 0.1093], ["Ga", 0.1667, 0.3333, 0.1093], ["Ga", 0.3333, 0.6667, 0.1093], ["Ga", 0.3333, 0.1667, 0.1093], ["Ga", 0.5, 0.5, 0.1093], ["Ga", 0.6667, 0.8333, 0.1093], ["Ga", 0.5, 0.0, 0.1093], ["Ga", 0.6667, 0.3333, 0.1093], ["Ga", 0.8333, 0.6667, 0.1093], ["Ga", 0.8333, 0.1667, 0.1093], ["N", 0.1667, 0.6667, 0.1228], ["N", 0.3333, 1.0, 0.1228], ["N", 0.1667, 0.1667, 0.1228], ["N", 0.3333, 0.5, 0.1228], ["N", 0.5, 0.8333, 0.1228], ["N", 0.5, 0.3333, 0.1228], ["N", 0.6667, 0.6667, 0.1228], ["N", 0.8333, 1.0, 0.1228], ["N", 0.6667, 0.1667, 0.1228], ["N", 0.8333, 0.5, 0.1228], ["N", 0.0, 0.8333, 0.1228], ["N", 1.0, 0.3333, 0.1228], ["Ga", 0.1667, 0.6667, 0.1639], ["Ga", 0.3333, 1.0, 0.1639], ["Ga", 0.1667, 0.1667, 0.1639], ["Ga", 0.3333, 0.5, 0.1639], ["Ga", 0.5, 0.8333, 0.1639], ["Ga", 0.5, 0.3333, 0.1639], ["Ga", 0.6667, 0.6667, 0.1639], ["Ga", 0.8333, 1.0, 0.1639], ["Ga", 0.6667, 0.1667, 0.1639], ["Ga", 0.8333, 0.5, 0.1639], ["Ga", 0.0, 0.8333, 0.1639], ["Ga", 1.0, 0.3333, 0.1639], ["N", 0.0, 0.5, 0.1774], ["N", 0.1667, 0.8333, 0.1774], ["N", 0.0, 0.0, 0.1774], ["N", 0.1667, 0.3333, 0.1774], ["N", 0.3333, 0.6667, 0.1774], ["N", 0.3333, 0.1667, 0.1774], ["N", 0.5, 0.5, 0.1774], ["N", 0.6667, 0.8333, 0.1774], ["N", 0.5, 0.0, 0.1774], ["N", 0.6667, 0.3333, 0.1774], ["N", 0.8333, 0.6667, 0.1774], ["N", 0.8333, 0.1667, 0.1774], ["Ga", 0.0, 0.5, 0.2186], ["Ga", 0.1667, 0.8333, 0.2186], ["Ga", 0.0, 0.0, 0.2186], ["Ga", 0.1667, 0.3333, 0.2186], ["Ga", 0.3333, 0.6667, 0.2186], ["Ga", 0.3333, 0.1667, 0.2186], ["Ga", 0.5, 0.5, 0.2186], ["Ga", 0.6667, 0.8333, 0.2186], ["Ga", 0.5, 0.0, 0.2186], ["Ga", 0.6667, 0.3333, 0.2186], ["Ga", 0.8333, 0.6667, 0.2186], ["Ga", 0.8333, 0.1667, 0.2186], ["N", 0.1667, 0.6667, 0.2321], ["N", 0.3333, 1.0, 0.2321], ["N", 0.1667, 0.1667, 0.2321], ["N", 0.3333, 0.5, 0.2321], ["N", 0.5, 0.8333, 0.2321], ["N", 0.5, 0.3333, 0.2321], ["N", 0.6667, 0.6667, 0.2321], ["N", 0.8333, 1.0, 0.2321], ["N", 0.6667, 0.1667, 0.2321], ["N", 0.8333, 0.5, 0.2321], ["N", 0.0, 0.8333, 0.2321], ["N", 1.0, 0.3333, 0.2321], ["H", 0.3333, 1.0, 0.2535], ["H", 0.1667, 0.1667, 0.2535], ["H", 0.3333, 0.5, 0.2535], ["H", 0.5, 0.8333, 0.2535], ["H", 0.6667, 0.6667, 0.2535], ["H", 0.6667, 0.1667, 0.2535], ["H", 0.8333, 0.5, 0.2535], ["H", 0.0, 0.8333, 0.2535], ["H", 1.0, 0.3333, 0.2535], ["O", 0.5219, 0.3548, 0.8631], ["O", 0.1198, 0.7299, 0.963], ["B", 0.6315, 0.136, 0.8935], ["O", 0.9112, 0.5385, 0.7479], ["O", 0.8339, 0.0299, 0.791], ["O", 0.9885, 0.6636, 0.9179], ["B", 0.6983, 0.6969, 0.6627], ["O", 0.6397, 0.2672, 0.8357], ["O", 0.1613, 0.1404, 0.7983], ["B", 0.5563, 0.4012, 0.9485], ["O", 0.8686, 0.6773, 0.96], ["O", 0.1081, 0.2485, 0.6928], ["B", 0.9403, 0.8952, 0.6505], ["O", 0.7665, 0.1883, 0.8843], ["O", 0.8736, 0.0796, 0.9102], ["O", 0.3044, 0.9465, 0.7809], ["O", 0.1855, 0.7659, 0.7473], ["B", 0.5438, 0.6235, 0.8212], ["O", 0.0958, 0.6191, 0.8779], ["O", 0.2984, 0.5536, 0.6836], ["O", 0.0547, 0.8752, 0.6576], ["B", 0.5687, 0.2608, 0.7612], ["O", 0.1597, 0.5004, 0.845], ["O", 0.5753, 0.7, 0.6592], ["Ga", 0.3072, 0.5011, 0.6488], ["B", 0.0921, 0.6499, 0.9058], ["O", 0.8191, 0.8229, 0.6655], ["B", 0.0035, 0.8177, 0.8066], ["O", 0.9886, 0.3716, 0.6639], ["B", 0.4614, 0.7223, 0.8577], ["O", 0.7357, 0.128, 0.8213], ["O", 0.3372, 0.7081, 0.8671], ["O", 0.6128, 0.5792, 0.8401], ["Ga", 0.8491, 0.0285, 0.946], ["O", 0.9231, 0.3123, 0.9207], ["B", 0.0048, 0.301, 0.6397], ["B", 0.9195, 0.3182, 0.9493], ["O", 0.4658, 0.05, 0.6748], ["B", 0.4092, 0.256, 0.7251], ["B", 0.5041, 0.0138, 0.9396], ["O", 0.0193, 0.0709, 0.9645], ["O", 0.5569, 0.6065, 0.7928], ["B", 0.4249, 0.9887, 0.7664], ["O", 0.8076, 0.1558, 0.6986], ["O", 0.3845, 0.4156, 0.8341], ["O", 0.8893, 0.2019, 0.6278], ["O", 0.0382, 0.444, 0.7259], ["O", 0.7071, 0.7283, 0.9093], ["B", 0.5829, 0.8222, 0.6486], ["B", 0.0103, 0.7434, 0.9428], ["B", 0.2232, 0.1934, 0.8849], ["Ga", 0.5302, 0.7846, 0.7333], ["O", 0.2759, 0.3668, 0.775], ["O", 0.4832, 0.6055, 0.7354], ["O", 0.6971, 0.8463, 0.76], ["O", 0.4958, 0.0281, 0.6279], ["O", 0.5923, 0.0528, 0.9168], ["B", 0.7449, 0.0506, 0.7172], ["B", 0.1862, 0.269, 0.7924], ["O", 0.7152, 0.5705, 0.7546], ["O", 0.5728, 0.5267, 0.9618], ["O", 0.0735, 0.4999, 0.7744], ["Ga", 0.0372, 0.4307, 0.8084], ["O", 0.8538, 0.1867, 0.9637], ["O", 0.3153, 0.6868, 0.9645], ["B", 0.7747, 0.9891, 0.7654], ["B", 0.3081, 0.8306, 0.7305], ["O", 0.9164, 0.695, 0.6263], ["O", 0.4386, 0.8873, 0.7512], ["O", 0.4589, 0.1918, 0.7088], ["O", 0.3213, 0.9504, 0.7162], ["B", 0.5738, 0.2659, 0.8594], ["O", 0.5449, 0.1742, 0.8813], ["O", 0.3691, 0.982, 0.9398], ["O", 0.2936, 0.6519, 0.628], ["O", 0.2027, 0.666, 0.922], ["O", 0.1544, 0.1853, 0.8599], ["O", 0.1415, 0.3516, 0.63], ["Ga", 0.4459, 0.481, 0.762], ["B", 0.5089, 0.4461, 0.8458], ["B", 0.5857, 0.682, 0.8953], ["Ga", 0.9806, 0.3011, 0.7024], ["O", 0.4797, 0.6959, 0.8303], ["O", 0.9004, 0.0648, 0.8382], ["B", 0.2405, 0.2815, 0.6937], ["O", 0.2628, 0.1503, 0.9611], ["Ga", 0.7381, 0.7161, 0.7755], ["O", 0.4703, 0.5516, 0.9003], ["B", 0.361, 0.3082, 0.6423], ["O", 0.6684, 0.4264, 0.6255], ["O", 0.1851, 0.3172, 0.9638], ["O", 0.2092, 0.7032, 0.6707], ["O", 0.703, 0.3552, 0.7657], ["O", 0.6093, 0.328, 0.9607], ["B", 0.2227, 0.7079, 0.6425], ["O", 0.0604, 0.8849, 0.9402], ["O", 0.4993, 0.8645, 0.6611], ["O", 0.6926, 0.5712, 0.6643], ["O", 0.0694, 0.8946, 0.8298], ["O", 0.8769, 0.3789, 0.8259], ["B", 0.281, 0.6627, 0.6896], ["O", 0.3387, 0.1921, 0.6299], ["B", 0.1988, 0.6127, 0.8635], ["O", 0.3329, 0.7334, 0.7142], ["O", 0.9674, 0.4386, 0.9633], ["O", 0.5693, 0.7654, 0.8765], ["B", 0.0073, 0.4921, 0.7495], ["O", 0.4749, 0.3078, 0.7513], ["B", 0.1831, 0.8255, 0.7721], ["O", 0.7949, 0.0827, 0.7452], ["B", 0.7555, 0.257, 0.8277], ["O", 0.6602, 0.8862, 0.626], ["B", 0.4187, 0.4153, 0.9069], ["O", 0.0656, 0.769, 0.7881], ["O", 0.324, 0.3245, 0.6691], ["B", 0.7325, 0.4885, 0.6501], ["O", 0.6412, 0.9231, 0.7097], ["O", 0.735, 0.8547, 0.9627], ["B", 0.0401, 0.7788, 0.6388], ["B", 0.7797, 0.4932, 0.7558], ["O", 0.5276, 0.1252, 0.7659], ["O", 0.2884, 0.3294, 0.8956], ["B", 0.9267, 0.4442, 0.6509], ["O", 0.9873, 0.4973, 0.626], ["B", 0.4898, 0.9811, 0.6541], ["O", 0.165, 0.7804, 0.6283], ["Ga", 0.2094, 0.3615, 0.8448], ["O", 0.8243, 0.4552, 0.6637], ["O", 0.3073, 0.2841, 0.7184], ["Ga", 0.2342, 0.0177, 0.9301], ["Ga", 0.7245, 0.6956, 0.9449], ["B", 0.4132, 0.056, 0.6998], ["O", 0.1087, 0.3108, 0.811], ["Ga", 0.0515, 0.0472, 0.8293], ["B", 0.1564, 0.1847, 0.9614], ["O", 0.8703, 0.7911, 0.8016], ["O", 0.2218, 0.0848, 0.8967], ["O", 0.4818, 0.3621, 0.9241], ["O", 0.5625, 0.9995, 0.9638], ["B", 0.8567, 0.1908, 0.9046], ["B", 0.2151, 0.6934, 0.9499], ["O", 0.4153, 0.4418, 0.6284], ["O", 0.9588, 0.9822, 0.6292], ["B", 0.8246, 0.0754, 0.8174]]}, "structure_after_r2scan": {"lattice_angstrom": [[9.567, 5.524, 0.0], [-9.567, 5.524, 0.0], [0.0, 0.0, 47.524]], "sites_fractional": [["Ga", 0.9954, 0.4969, 0.5886], ["Ga", 0.1692, 0.8301, 0.5877], ["Ga", 0.997, 0.9988, 0.5915], ["Ga", 0.1639, 0.3344, 0.5903], ["Ga", 0.3304, 0.6666, 0.5883], ["Ga", 0.334, 0.1662, 0.5913], ["Ga", 0.4977, 0.4923, 0.5909], ["Ga", 0.668, 0.8371, 0.5902], ["Ga", 0.5038, 0.0006, 0.5913], ["Ga", 0.6685, 0.34, 0.5914], ["Ga", 0.8415, 0.6662, 0.5903], ["Ga", 0.839, 0.1665, 0.5908], ["N", 0.1638, 0.6629, 0.5754], ["N", 0.334, 0.0002, 0.5774], ["N", 0.1653, 0.1672, 0.5782], ["N", 0.3335, 0.5005, 0.5771], ["N", 0.4973, 0.8323, 0.5764], ["N", 0.4989, 0.3303, 0.5763], ["N", 0.6678, 0.6648, 0.5798], ["N", 0.8337, 0.9999, 0.5761], ["N", 0.6712, 0.1711, 0.5788], ["N", 0.8332, 0.5002, 0.5753], ["N", 0.005, 0.8373, 0.5764], ["N", 0.0015, 0.3346, 0.5755], ["Ga", 0.1659, 0.6657, 0.5349], ["Ga", 0.3339, 0.0009, 0.5361], ["Ga", 0.1662, 0.1665, 0.5367], ["Ga", 0.333, 0.4996, 0.5359], ["Ga", 0.4998, 0.8338, 0.5357], ["Ga", 0.5, 0.3327, 0.5358], ["Ga", 0.6668, 0.6663, 0.5368], ["Ga", 0.8339, 0.0006, 0.5358], ["Ga", 0.668, 0.1681, 0.5369], ["Ga", 0.8329, 0.4997, 0.5352], ["Ga", 0.0006, 0.8345, 0.5356], ["Ga", 0.0002, 0.3332, 0.5354], ["N", 0.0, 0.5, 0.5223], ["N", 0.1667, 0.8333, 0.5223], ["N", 0.0, 0.0, 0.5223], ["N", 0.1667, 0.3333, 0.5223], ["N", 0.3333, 0.6667, 0.5223], ["N", 0.3333, 0.1667, 0.5223], ["N", 0.5, 0.5, 0.5223], ["N", 0.6667, 0.8333, 0.5223], ["N", 0.5, 0.0, 0.5223], ["N", 0.6667, 0.3333, 0.5223], ["N", 0.8333, 0.6667, 0.5223], ["N", 0.8333, 0.1667, 0.5223], ["Ga", 0.0, 0.5, 0.4811], ["Ga", 0.1667, 0.8333, 0.4811], ["Ga", 0.0, 0.0, 0.4811], ["Ga", 0.1667, 0.3333, 0.4811], ["Ga", 0.3333, 0.6667, 0.4811], ["Ga", 0.3333, 0.1667, 0.4811], ["Ga", 0.5, 0.5, 0.4811], ["Ga", 0.6667, 0.8333, 0.4811], ["Ga", 0.5, 0.0, 0.4811], ["Ga", 0.6667, 0.3333, 0.4811], ["Ga", 0.8333, 0.6667, 0.4811], ["Ga", 0.8333, 0.1667, 0.4811], ["N", 0.1667, 0.6667, 0.4676], ["N", 0.3333, 1.0, 0.4676], ["N", 0.1667, 0.1667, 0.4676], ["N", 0.3333, 0.5, 0.4676], ["N", 0.5, 0.8333, 0.4676], ["N", 0.5, 0.3333, 0.4676], ["N", 0.6667, 0.6667, 0.4676], ["N", 0.8333, 1.0, 0.4676], ["N", 0.6667, 0.1667, 0.4676], ["N", 0.8333, 0.5, 0.4676], ["N", 0.0, 0.8333, 0.4676], ["N", 1.0, 0.3333, 0.4676], ["Ga", 0.1667, 0.6667, 0.4264], ["Ga", 0.3333, 1.0, 0.4264], ["Ga", 0.1667, 0.1667, 0.4264], ["Ga", 0.3333, 0.5, 0.4264], ["Ga", 0.5, 0.8333, 0.4264], ["Ga", 0.5, 0.3333, 0.4264], ["Ga", 0.6667, 0.6667, 0.4264], ["Ga", 0.8333, 1.0, 0.4264], ["Ga", 0.6667, 0.1667, 0.4264], ["Ga", 0.8333, 0.5, 0.4264], ["Ga", 0.0, 0.8333, 0.4264], ["Ga", 1.0, 0.3333, 0.4264], ["N", 0.0, 0.5, 0.413], ["N", 0.1667, 0.8333, 0.413], ["N", 0.0, 0.0, 0.413], ["N", 0.1667, 0.3333, 0.413], ["N", 0.3333, 0.6667, 0.413], ["N", 0.3333, 0.1667, 0.413], ["N", 0.5, 0.5, 0.413], ["N", 0.6667, 0.8333, 0.413], ["N", 0.5, 0.0, 0.413], ["N", 0.6667, 0.3333, 0.413], ["N", 0.8333, 0.6667, 0.413], ["N", 0.8333, 0.1667, 0.413], ["Ga", 0.0, 0.5, 0.3718], ["Ga", 0.1667, 0.8333, 0.3718], ["Ga", 0.0, 0.0, 0.3718], ["Ga", 0.1667, 0.3333, 0.3718], ["Ga", 0.3333, 0.6667, 0.3718], ["Ga", 0.3333, 0.1667, 0.3718], ["Ga", 0.5, 0.5, 0.3718], ["Ga", 0.6667, 0.8333, 0.3718], ["Ga", 0.5, 0.0, 0.3718], ["Ga", 0.6667, 0.3333, 0.3718], ["Ga", 0.8333, 0.6667, 0.3718], ["Ga", 0.8333, 0.1667, 0.3718], ["N", 0.1667, 0.6667, 0.3583], ["N", 0.3333, 1.0, 0.3583], ["N", 0.1667, 0.1667, 0.3583], ["N", 0.3333, 0.5, 0.3583], ["N", 0.5, 0.8333, 0.3583], ["N", 0.5, 0.3333, 0.3583], ["N", 0.6667, 0.6667, 0.3583], ["N", 0.8333, 1.0, 0.3583], ["N", 0.6667, 0.1667, 0.3583], ["N", 0.8333, 0.5, 0.3583], ["N", 0.0, 0.8333, 0.3583], ["N", 1.0, 0.3333, 0.3583], ["H", 0.3333, 1.0, 0.3369], ["H", 0.1667, 0.1667, 0.3369], ["H", 0.3333, 0.5, 0.3369], ["H", 0.5, 0.8333, 0.3369], ["H", 0.6667, 0.6667, 0.3369], ["H", 0.6667, 0.1667, 0.3369], ["H", 0.8333, 0.5, 0.3369], ["H", 0.0, 0.8333, 0.3369], ["H", 1.0, 0.3333, 0.3369], ["Ga", 0.9964, 0.4932, 0.9995], ["Ga", 0.163, 0.8214, 0.9987], ["Ga", 0.0002, 0.0032, 0.0017], ["Ga", 0.1694, 0.3375, 0.0019], ["Ga", 0.3316, 0.6686, 0.0012], ["Ga", 0.3268, 0.1621, 0.9995], ["Ga", 0.5057, 0.5027, 0.0003], ["Ga", 0.6703, 0.8371, 0.0003], ["Ga", 0.5033, 0.998, 0.9994], ["Ga", 0.6604, 0.3332, 0.9982], ["Ga", 0.8397, 0.667, 0.9994], ["Ga", 0.8342, 0.1724, 0.0025], ["N", 0.1609, 0.6594, 0.015], ["N", 0.331, 0.9946, 0.0109], ["N", 0.1672, 0.167, 0.0153], ["N", 0.3395, 0.5041, 0.013], ["N", 0.5026, 0.8317, 0.014], ["N", 0.4931, 0.3301, 0.0132], ["N", 0.6727, 0.6697, 0.013], ["N", 0.8333, 0.0033, 0.0142], ["N", 0.6653, 0.1711, 0.0135], ["N", 0.8301, 0.4974, 0.0126], ["N", 0.0036, 0.8359, 0.0125], ["N", 0.0033, 0.3338, 0.0152], ["Ga", 0.1654, 0.6653, 0.0551], ["Ga", 0.3328, 0.999, 0.0536], ["Ga", 0.1671, 0.167, 0.0554], ["Ga", 0.3345, 0.5009, 0.0545], ["Ga", 0.5006, 0.8331, 0.0547], ["Ga", 0.499, 0.3326, 0.0543], ["Ga", 0.6678, 0.6674, 0.0544], ["Ga", 0.8331, 0.0004, 0.0551], ["Ga", 0.6661, 0.1678, 0.0544], ["Ga", 0.8328, 0.4992, 0.054], ["Ga", 0.0008, 0.8334, 0.0543], ["Ga", 0.0008, 0.334, 0.0554], ["N", 0.0, 0.5, 0.0681], ["N", 0.1667, 0.8333, 0.0681], ["N", 0.0, 0.0, 0.0681], ["N", 0.1667, 0.3333, 0.0681], ["N", 0.3333, 0.6667, 0.0681], ["N", 0.3333, 0.1667, 0.0681], ["N", 0.5, 0.5, 0.0681], ["N", 0.6667, 0.8333, 0.0681], ["N", 0.5, 0.0, 0.0681], ["N", 0.6667, 0.3333, 0.0681], ["N", 0.8333, 0.6667, 0.0681], ["N", 0.8333, 0.1667, 0.0681], ["Ga", 0.0, 0.5, 0.1093], ["Ga", 0.1667, 0.8333, 0.1093], ["Ga", 0.0, 0.0, 0.1093], ["Ga", 0.1667, 0.3333, 0.1093], ["Ga", 0.3333, 0.6667, 0.1093], ["Ga", 0.3333, 0.1667, 0.1093], ["Ga", 0.5, 0.5, 0.1093], ["Ga", 0.6667, 0.8333, 0.1093], ["Ga", 0.5, 0.0, 0.1093], ["Ga", 0.6667, 0.3333, 0.1093], ["Ga", 0.8333, 0.6667, 0.1093], ["Ga", 0.8333, 0.1667, 0.1093], ["N", 0.1667, 0.6667, 0.1228], ["N", 0.3333, 1.0, 0.1228], ["N", 0.1667, 0.1667, 0.1228], ["N", 0.3333, 0.5, 0.1228], ["N", 0.5, 0.8333, 0.1228], ["N", 0.5, 0.3333, 0.1228], ["N", 0.6667, 0.6667, 0.1228], ["N", 0.8333, 1.0, 0.1228], ["N", 0.6667, 0.1667, 0.1228], ["N", 0.8333, 0.5, 0.1228], ["N", 0.0, 0.8333, 0.1228], ["N", 1.0, 0.3333, 0.1228], ["Ga", 0.1667, 0.6667, 0.1639], ["Ga", 0.3333, 1.0, 0.1639], ["Ga", 0.1667, 0.1667, 0.1639], ["Ga", 0.3333, 0.5, 0.1639], ["Ga", 0.5, 0.8333, 0.1639], ["Ga", 0.5, 0.3333, 0.1639], ["Ga", 0.6667, 0.6667, 0.1639], ["Ga", 0.8333, 1.0, 0.1639], ["Ga", 0.6667, 0.1667, 0.1639], ["Ga", 0.8333, 0.5, 0.1639], ["Ga", 0.0, 0.8333, 0.1639], ["Ga", 1.0, 0.3333, 0.1639], ["N", 0.0, 0.5, 0.1774], ["N", 0.1667, 0.8333, 0.1774], ["N", 0.0, 0.0, 0.1774], ["N", 0.1667, 0.3333, 0.1774], ["N", 0.3333, 0.6667, 0.1774], ["N", 0.3333, 0.1667, 0.1774], ["N", 0.5, 0.5, 0.1774], ["N", 0.6667, 0.8333, 0.1774], ["N", 0.5, 0.0, 0.1774], ["N", 0.6667, 0.3333, 0.1774], ["N", 0.8333, 0.6667, 0.1774], ["N", 0.8333, 0.1667, 0.1774], ["Ga", 0.0, 0.5, 0.2186], ["Ga", 0.1667, 0.8333, 0.2186], ["Ga", 0.0, 0.0, 0.2186], ["Ga", 0.1667, 0.3333, 0.2186], ["Ga", 0.3333, 0.6667, 0.2186], ["Ga", 0.3333, 0.1667, 0.2186], ["Ga", 0.5, 0.5, 0.2186], ["Ga", 0.6667, 0.8333, 0.2186], ["Ga", 0.5, 0.0, 0.2186], ["Ga", 0.6667, 0.3333, 0.2186], ["Ga", 0.8333, 0.6667, 0.2186], ["Ga", 0.8333, 0.1667, 0.2186], ["N", 0.1667, 0.6667, 0.2321], ["N", 0.3333, 1.0, 0.2321], ["N", 0.1667, 0.1667, 0.2321], ["N", 0.3333, 0.5, 0.2321], ["N", 0.5, 0.8333, 0.2321], ["N", 0.5, 0.3333, 0.2321], ["N", 0.6667, 0.6667, 0.2321], ["N", 0.8333, 1.0, 0.2321], ["N", 0.6667, 0.1667, 0.2321], ["N", 0.8333, 0.5, 0.2321], ["N", 0.0, 0.8333, 0.2321], ["N", 1.0, 0.3333, 0.2321], ["H", 0.3333, 1.0, 0.2535], ["H", 0.1667, 0.1667, 0.2535], ["H", 0.3333, 0.5, 0.2535], ["H", 0.5, 0.8333, 0.2535], ["H", 0.6667, 0.6667, 0.2535], ["H", 0.6667, 0.1667, 0.2535], ["H", 0.8333, 0.5, 0.2535], ["H", 0.0, 0.8333, 0.2535], ["H", 1.0, 0.3333, 0.2535], ["O", 0.4631, 0.2919, 0.8604], ["O", 0.113, 0.7219, 0.963], ["B", 0.6085, 0.1077, 0.8933], ["O", 0.8835, 0.4966, 0.742], ["O", 0.8208, 0.0255, 0.7925], ["O", 0.9856, 0.6678, 0.9175], ["B", 0.6919, 0.6921, 0.6618], ["O", 0.6084, 0.2323, 0.8353], ["O", 0.14, 0.1198, 0.7999], ["B", 0.5511, 0.3945, 0.9484], ["O", 0.8623, 0.6723, 0.9597], ["O", 0.1084, 0.2383, 0.6893], ["B", 0.9372, 0.8906, 0.6504], ["O", 0.746, 0.1775, 0.8853], ["O", 0.8621, 0.0742, 0.9098], ["O", 0.2812, 0.9432, 0.7797], ["O", 0.1728, 0.7658, 0.7453], ["B", 0.4988, 0.5635, 0.8226], ["O", 0.0832, 0.6105, 0.878], ["O", 0.2978, 0.5501, 0.6845], ["O", 0.0484, 0.8671, 0.6583], ["B", 0.5559, 0.2623, 0.7651], ["O", 0.1354, 0.4784, 0.8463], ["O", 0.5687, 0.6958, 0.6575], ["Ga", 0.3144, 0.5028, 0.6498], ["B", 0.0843, 0.6456, 0.9055], ["O", 0.8118, 0.8186, 0.664], ["B", 0.9795, 0.8015, 0.8055], ["O", 0.9795, 0.36, 0.6647], ["B", 0.4431, 0.6966, 0.8571], ["O", 0.7007, 0.0834, 0.826], ["O", 0.3215, 0.6887, 0.8667], ["O", 0.586, 0.532, 0.8412], ["Ga", 0.8433, 0.0249, 0.9456], ["O", 0.9109, 0.307, 0.9202], ["B", 0.0062, 0.2979, 0.6404], ["B", 0.912, 0.3144, 0.9487], ["O", 0.482, 0.0647, 0.6752], ["B", 0.4032, 0.2477, 0.7264], ["B", 0.4944, 0.9984, 0.9402], ["O", 0.0156, 0.0714, 0.964], ["O", 0.5271, 0.5588, 0.7936], ["B", 0.4077, 0.9898, 0.7673], ["O", 0.8092, 0.1178, 0.6976], ["O", 0.3642, 0.4009, 0.8316], ["O", 0.895, 0.1972, 0.6274], ["O", 0.0311, 0.4084, 0.7282], ["O", 0.696, 0.7182, 0.9089], ["B", 0.581, 0.8235, 0.6485], ["B", 0.006, 0.7407, 0.9432], ["B", 0.2113, 0.181, 0.8858], ["Ga", 0.5106, 0.7695, 0.7359], ["O", 0.2322, 0.3309, 0.7718], ["O", 0.4594, 0.5885, 0.738], ["O", 0.6619, 0.8268, 0.7657], ["O", 0.4843, 0.0213, 0.6279], ["O", 0.5746, 0.0244, 0.9166], ["B", 0.7407, 0.0186, 0.7174], ["B", 0.1552, 0.2424, 0.7921], ["O", 0.731, 0.5845, 0.7523], ["O", 0.5664, 0.5203, 0.9614], ["O", 0.0408, 0.4866, 0.7752], ["Ga", 0.0032, 0.4008, 0.8075], ["O", 0.8482, 0.1835, 0.9633], ["O", 0.3095, 0.6795, 0.9639], ["B", 0.7555, 0.9701, 0.7679], ["B", 0.2991, 0.8317, 0.7296], ["O", 0.9154, 0.6899, 0.6259], ["O", 0.4272, 0.8976, 0.7501], ["O", 0.4592, 0.183, 0.7124], ["O", 0.3095, 0.9389, 0.7112], ["B", 0.5322, 0.217, 0.8582], ["O", 0.5119, 0.1296, 0.8804], ["O", 0.3625, 0.9767, 0.9419], ["O", 0.2964, 0.6528, 0.6284], ["O", 0.1934, 0.6574, 0.9218], ["O", 0.1429, 0.1737, 0.8607], ["O", 0.1443, 0.3551, 0.6306], ["Ga", 0.4064, 0.4552, 0.7631], ["B", 0.4778, 0.402, 0.8453], ["B", 0.5741, 0.6684, 0.8946], ["Ga", 0.9734, 0.2738, 0.7028], ["O", 0.4547, 0.6572, 0.8306], ["O", 0.8805, 0.0363, 0.8403], ["B", 0.2406, 0.2734, 0.6924], ["O", 0.2593, 0.1498, 0.961], ["Ga", 0.7063, 0.69, 0.7779], ["O", 0.4598, 0.5364, 0.8995], ["B", 0.364, 0.3082, 0.6419], ["O", 0.6672, 0.4229, 0.625], ["O", 0.1819, 0.317, 0.9635], ["O", 0.2074, 0.6978, 0.6712], ["O", 0.6877, 0.3616, 0.7701], ["O", 0.6064, 0.3236, 0.9608], ["B", 0.2235, 0.7057, 0.6431], ["O", 0.0579, 0.8831, 0.9424], ["O", 0.5024, 0.8693, 0.6618], ["O", 0.6864, 0.5665, 0.6633], ["O", 0.0525, 0.8725, 0.829], ["O", 0.8447, 0.3351, 0.8258], ["B", 0.278, 0.6578, 0.6906], ["O", 0.3378, 0.1908, 0.6294], ["B", 0.1824, 0.595, 0.8638], ["O", 0.3266, 0.7281, 0.7153], ["O", 0.9624, 0.4353, 0.9628], ["O", 0.5554, 0.7472, 0.8752], ["B", 0.9832, 0.461, 0.7485], ["O", 0.4614, 0.3043, 0.7529], ["B", 0.1623, 0.8216, 0.77], ["O", 0.7879, 0.0564, 0.7454], ["B", 0.7224, 0.2154, 0.829], ["O", 0.657, 0.888, 0.6256], ["B", 0.4073, 0.4025, 0.9076], ["O", 0.0389, 0.763, 0.7841], ["O", 0.3322, 0.327, 0.6689], ["B", 0.7287, 0.4836, 0.6499], ["O", 0.6333, 0.8912, 0.7109], ["O", 0.7324, 0.8505, 0.9624], ["B", 0.0367, 0.7726, 0.6394], ["B", 0.7706, 0.4882, 0.755], ["O", 0.5122, 0.1263, 0.7703], ["O", 0.2747, 0.3142, 0.8977], ["B", 0.9219, 0.4359, 0.6517], ["O", 0.9845, 0.4887, 0.6267], ["B", 0.4921, 0.9854, 0.6546], ["O", 0.1627, 0.7755, 0.6288], ["Ga", 0.1856, 0.3428, 0.8442], ["O", 0.8198, 0.4509, 0.6637], ["O", 0.3004, 0.2707, 0.7176], ["Ga", 0.23, 0.0135, 0.9306], ["Ga", 0.718, 0.69, 0.9443], ["B", 0.4144, 0.0546, 0.6995], ["O", 0.0843, 0.2906, 0.8109], ["Ga", 0.034, 0.0243, 0.8311], ["B", 0.1533, 0.1847, 0.961], ["O", 0.8439, 0.7722, 0.8031], ["O", 0.208, 0.0695, 0.8969], ["O", 0.4771, 0.3529, 0.924], ["O", 0.5582, 0.9905, 0.9642], ["B", 0.8413, 0.1835, 0.9046], ["B", 0.2079, 0.6853, 0.9496], ["O", 0.4157, 0.4404, 0.6276], ["O", 0.9611, 0.9781, 0.6288], ["B", 0.8008, 0.0456, 0.8202]]}, "definitions": "The barrier for holes is the channel's valence edge less the insulator's, and that for electrons is the insulator's conduction edge less the channel's. By our own rule, the glass's valence edge passes over one filled level for every 20 anions, which in oxides usually puts it 0.2 to 0.7 eV under the highest, and with nitrogen can put it further. Its conduction edge passes over up to as many empty levels that are spread over fewer than ten atoms.", "run_times": ["r²SCAN and HSE06 on the channel's crystal (4 atoms): 11 s on 16 vCPUs (Intel Xeon).", "melt, quench and vibrations of the glass with PET-MAD, 6 runs (125 atoms): 2,981 to 3,086 s each on 4 vCPUs (AMD EPYC).", "r²SCAN relaxation of the glass in the DFT code, 6 runs (125 atoms): 548 to 1,232 s each on 16 vCPUs (AMD EPYC, Intel Xeon).", "levels of the glass in the DFT code, once with HSE06 and twice with dielectric-dependent PBE0, 6 runs (125 atoms): 271 to 444 s each on 16 vCPUs (AMD EPYC).", "melt and quench of the insulator on the channel with PET-MAD, 10 runs (312 atoms): 789 to 1,747 s each on 16 vCPUs (AMD EPYC, Intel Xeon).", "r²SCAN relaxation of the stack in the DFT code, 10 runs (402 atoms): 391 to 982 s each on 16 vCPUs (AMD EPYC, Intel Xeon)."]}